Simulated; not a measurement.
{"formula": "TiSi2", "space_group": "Fddd", "property": "a calculation that gave no result", "of": {"calculation": "a search for hops corrected by DFT", "settings": {"ion": "Si", "by": "interstitial", "directions": 3}}, "method": {"name": "a search for hops corrected by DFT, for the crystal as relaxed in r²SCAN", "program": "UPET 0.3.1, and the DFT code"}, "notes": ["The remaining notes are on the crystal's structure and ground state.", "A real form can lie above another if it is made at high pressure or temperature. DFT can also misrank two forms, as r²SCAN puts rutile above anatase, and hcp Co above bcc."], "caution": "Some of these results are doubtful; see the notes after them.", "structure": {"origin_choice": 2, "cell": {"a": 4.779, "b": 8.24, "c": 8.514}, "sites": [["Ti", "8a", 0.125, 0.125, 0.125], ["Si", "16f", 0.125, 0.4624, 0.125]], "relaxed_in": "r²SCAN", "starting_structure": "a measured one from the Crystallography Open Database"}, "ground_state": {"method": "r²SCAN", "program": "dft", "energy_above_hull_meV_per_atom": 23, "magnetic_order": "none"}, "notes_on_the_results": {"notes": ["No barrier is given for interstitial Si in all three directions, since what the learned potential takes for a saddle is, in DFT, lower than the place that it leads from, so the true saddle wasn't found. The search ran in the learned potential PET-MAD, in a supercell of 48 atoms that repeats every 9.5 Å, with the crystal's lattice held. The interstitial is neutral, since the crystal is a metal. As the potential relaxes it in this supercell, without DFT, the interstitial can rest in several forms. Form A is a pair of Si atoms 2.26 Å apart that share one Si site. Form B, which is 0.23 eV higher, is at (0.12, 0.12, 0.49), with 4 Si at 2.18 to 2.23 Å and 4 Ti at 2.56 to 2.65 Å. Form C, which is 0.49 eV higher, is a pair of Si atoms 2.25 Å apart that share one Si site. In r²SCAN, form A is the lowest, and form C is 0.49 eV higher. Energies are counted from the interstitial's lowest form, and the potential's values, in the same supercell, are in brackets. Those, and the lengths of the hops, come from structures that the potential relaxed and DFT didn't. The interstitial's hops calculated in r²SCAN are one from form B to form C, of 1.17 Å, with its saddle at 0.25 eV (0.24); one from form A to form C, in which 3 atoms move together, by 1.24, 1.21 and 0.87 Å, at 0.50 eV (0.50). The potential's own energies, on structures that it relaxed and DFT didn't, give 0.50 eV in this supercell. Taken as they stand, DFT's give a path in all three directions at 0.50 eV. That figure fails a check, so it may be far off, and doesn't count as a value. The path also needs 1 other kind of hop, with a lower saddle, which only the potential calculated. In the supercell the potential has 0.09 eV for the saddle that limits its own easiest path, and on the same structures, with no atom moved, a second potential, PET-OMat, has 0.12 eV.", "In hindsight, the atoms don't move in step in the hop whose moves are 1.24, 1.21 and 0.87 Å, though they're said to move together. At the top of its path, at least one of them has under a third of the fastest one's pace, for the length of its move.", "The remaining notes are on the crystal's structure and ground state.", "The crystal lies 23 meV per atom above another structure of this formula, one from the Materials Project in space group Cmcm."]}, "run_times": {"this_calculation": ["The learned potential PET-MAD, relaxations and nudged elastic bands for an interstitial's hops (49 atoms, at least 4 paths, minima and saddles relaxed again with 289 atoms): 3.0 min on 16 vCPUs (Intel Xeon).", "The learned potential PET-MAD, finite-difference Hessian to precondition DFT's steps, 4 runs (49 atoms): 27 to 92 s each on 4 vCPUs, summing to 4.1 min.", "r²SCAN single point, 17 runs (49 atoms, 105 k-points): 89 s to 3.1 min each on 16 vCPUs, summing to 42 min.", "Together these used 12 vCPU-hours."]}}